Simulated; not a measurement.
{"material": "amorphous Al₀.₈B₀.₂O₁.₅ on GaN", "family": "amorphous insulators on GaN and silicon carbide", "design": {"channel": "GaN", "host": "Al", "guest": "B", "share": 0.2, "nitrogen": 0}, "what": "one periodic stack of amorphous Al₀.₈B₀.₂O₁.₅ and GaN(0001), with two interfaces", "formula": "Al40Ga120B10H18N120O84", "method": "Quenched from the melt with the learned potential PET-MAD, and partly relaxed in r²SCAN with the channel's inner planes held. The barriers use this stack's line-up, HSE06 edges for the channel, and dielectric-dependent PBE0 edges for the vibrating glass. The channel is two mirrored halves, whose backs are capped with hydrogen and face each other across a gap.", "check_against_measurements": {"summary": "Barriers for holes were compared with 18 photoemission values from three groups, mostly of simple oxides on GaN. A change of insulator within one group's values was 0.63 eV off, against 1.03 eV for predicting no change, but among the metal oxides alone it was hardly better than predicting no change. Barriers for electrons failed the same check (1.6 eV off, no better than no change), and oxynitrides, the interface's own dipole and the other properties are unchecked.", "properties": {"barrier for holes": {"bar": "missed, with an error in a change of 0.63 eV, where 0.5 was allowed and predicting no change gives 1.03", "least_change_taken_as_resolved": "0.65 eV"}}, "failed": {"barrier for electrons": "an error in a change of 1.63 eV, against a bar of 0.50 and 1.60 for predicting no change"}}, "known_limit": "Against 12 measured cases on GaN and SiC, ten of this method's conduction edges were within about 0.8 eV, as often high as low. MgO's was about 3 eV too low, and that of an oxide of Al and Ti 1.5 eV too high. So a change in the barrier for electrons between insulators was no better than predicting none.", "caveats": ["By our own rule, a cell is partly crystallised if its cations' strongest Bragg peak is over half a perfect crystal's. Glassy ones have 0.15 to 0.4 of it, and some lie between.", "The hybrid's gaps of these glasses can miss those of real films by about 2 eV either way. Silica's is 9.9 eV against a measured 8.9 (Afanas'ev and Stesmans, 2000), and MgO's barriers on GaN are 2.3 eV for holes and 0.1 for electrons, against a measured 1.2 and 2.8 (Supardan and colleagues, 2019)."], "against_photoemission": "This very pair wasn't compared. In the check's Al₂O₃ on GaN, the insulator's conduction edge over the channel's valence edge is 0.13 eV above the median of 3 series of measurements (whose values span 0.8 eV), and the barrier for holes is within 0.1 eV of the median of 2 series of measurements (whose values span 0.8 eV). This design may miss by another amount.", "quench_ps": 13.8, "partly_crystallised": false, "strongest_bragg_peak_of_the_cations": 0.168, "barriers_ev": {"electrons": 2.869, "holes": 1.659}, "r2scan_gap_at_one_k_point_ev": 2.092, "largest_force_left_ev_angstrom": 0.237, "structure_from_learned_potential": {"lattice_angstrom": [[9.567, 5.524, 0.0], [-9.567, 5.524, 0.0], [0.0, 0.0, 45.155]], "sites_fractional": [["Ga", 0.994, 0.4982, 0.6207], ["Ga", 0.1622, 0.8337, 0.621], ["Ga", 0.0029, 0.9979, 0.6222], ["Ga", 0.1644, 0.3377, 0.6211], ["Ga", 0.3284, 0.6726, 0.6221], ["Ga", 0.3364, 0.1788, 0.6232], ["Ga", 0.4971, 0.5131, 0.6249], ["Ga", 0.6628, 0.8359, 0.6227], ["Ga", 0.5028, 0.0047, 0.6231], ["Ga", 0.6672, 0.3395, 0.6143], ["Ga", 0.8246, 0.6675, 0.621], ["Ga", 0.8348, 0.165, 0.6196], ["N", 0.1605, 0.6669, 0.6074], ["N", 0.3342, 0.0054, 0.6101], ["N", 0.1662, 0.1683, 0.6078], ["N", 0.3312, 0.507, 0.6071], ["N", 0.4982, 0.8388, 0.6072], ["N", 0.5023, 0.3461, 0.6073], ["N", 0.6593, 0.6713, 0.607], ["N", 0.8346, 0.996, 0.6071], ["N", 0.6673, 0.1707, 0.607], ["N", 0.8319, 0.5055, 0.6056], ["N", 0.9965, 0.8302, 0.6066], ["N", 0.9959, 0.333, 0.6063], ["Ga", 0.1664, 0.6666, 0.564], ["Ga", 0.334, 0.0011, 0.565], ["Ga", 0.1661, 0.1666, 0.5645], ["Ga", 0.3337, 0.5014, 0.5644], ["Ga", 0.5001, 0.8336, 0.5643], ["Ga", 0.4986, 0.3357, 0.5637], ["Ga", 0.6646, 0.6669, 0.5642], ["Ga", 0.8335, 0.9978, 0.564], ["Ga", 0.6666, 0.1657, 0.5632], ["Ga", 0.8347, 0.5023, 0.5627], ["Ga", 0.9993, 0.8329, 0.5638], ["Ga", 0.0, 0.3333, 0.5636], ["N", 0.0, 0.5, 0.5497], ["N", 0.1667, 0.8333, 0.5497], ["N", 0.0, 0.0, 0.5497], ["N", 0.1667, 0.3333, 0.5497], ["N", 0.3333, 0.6667, 0.5497], ["N", 0.3333, 0.1667, 0.5497], ["N", 0.5, 0.5, 0.5497], ["N", 0.6667, 0.8333, 0.5497], ["N", 0.5, 0.0, 0.5497], ["N", 0.6667, 0.3333, 0.5497], ["N", 0.8333, 0.6667, 0.5497], ["N", 0.8333, 0.1667, 0.5497], ["Ga", 0.0, 0.5, 0.5063], ["Ga", 0.1667, 0.8333, 0.5063], ["Ga", 0.0, 0.0, 0.5063], ["Ga", 0.1667, 0.3333, 0.5063], ["Ga", 0.3333, 0.6667, 0.5063], ["Ga", 0.3333, 0.1667, 0.5063], ["Ga", 0.5, 0.5, 0.5063], ["Ga", 0.6667, 0.8333, 0.5063], ["Ga", 0.5, 0.0, 0.5063], ["Ga", 0.6667, 0.3333, 0.5063], ["Ga", 0.8333, 0.6667, 0.5063], ["Ga", 0.8333, 0.1667, 0.5063], ["N", 0.1667, 0.6667, 0.4922], ["N", 0.3333, 1.0, 0.4922], ["N", 0.1667, 0.1667, 0.4922], ["N", 0.3333, 0.5, 0.4922], ["N", 0.5, 0.8333, 0.4922], ["N", 0.5, 0.3333, 0.4922], ["N", 0.6667, 0.6667, 0.4922], ["N", 0.8333, 1.0, 0.4922], ["N", 0.6667, 0.1667, 0.4922], ["N", 0.8333, 0.5, 0.4922], ["N", 0.0, 0.8333, 0.4922], ["N", 1.0, 0.3333, 0.4922], ["Ga", 0.1667, 0.6667, 0.4488], ["Ga", 0.3333, 1.0, 0.4488], ["Ga", 0.1667, 0.1667, 0.4488], ["Ga", 0.3333, 0.5, 0.4488], ["Ga", 0.5, 0.8333, 0.4488], ["Ga", 0.5, 0.3333, 0.4488], ["Ga", 0.6667, 0.6667, 0.4488], ["Ga", 0.8333, 1.0, 0.4488], ["Ga", 0.6667, 0.1667, 0.4488], ["Ga", 0.8333, 0.5, 0.4488], ["Ga", 0.0, 0.8333, 0.4488], ["Ga", 1.0, 0.3333, 0.4488], ["N", 0.0, 0.5, 0.4346], ["N", 0.1667, 0.8333, 0.4346], ["N", 0.0, 0.0, 0.4346], ["N", 0.1667, 0.3333, 0.4346], ["N", 0.3333, 0.6667, 0.4346], ["N", 0.3333, 0.1667, 0.4346], ["N", 0.5, 0.5, 0.4346], ["N", 0.6667, 0.8333, 0.4346], ["N", 0.5, 0.0, 0.4346], ["N", 0.6667, 0.3333, 0.4346], ["N", 0.8333, 0.6667, 0.4346], ["N", 0.8333, 0.1667, 0.4346], ["Ga", 0.0, 0.5, 0.3913], ["Ga", 0.1667, 0.8333, 0.3913], ["Ga", 0.0, 0.0, 0.3913], ["Ga", 0.1667, 0.3333, 0.3913], ["Ga", 0.3333, 0.6667, 0.3913], ["Ga", 0.3333, 0.1667, 0.3913], ["Ga", 0.5, 0.5, 0.3913], ["Ga", 0.6667, 0.8333, 0.3913], ["Ga", 0.5, 0.0, 0.3913], ["Ga", 0.6667, 0.3333, 0.3913], ["Ga", 0.8333, 0.6667, 0.3913], ["Ga", 0.8333, 0.1667, 0.3913], ["N", 0.1667, 0.6667, 0.3771], ["N", 0.3333, 1.0, 0.3771], ["N", 0.1667, 0.1667, 0.3771], ["N", 0.3333, 0.5, 0.3771], ["N", 0.5, 0.8333, 0.3771], ["N", 0.5, 0.3333, 0.3771], ["N", 0.6667, 0.6667, 0.3771], ["N", 0.8333, 1.0, 0.3771], ["N", 0.6667, 0.1667, 0.3771], ["N", 0.8333, 0.5, 0.3771], ["N", 0.0, 0.8333, 0.3771], ["N", 1.0, 0.3333, 0.3771], ["H", 0.3333, 1.0, 0.3545], ["H", 0.1667, 0.1667, 0.3545], ["H", 0.3333, 0.5, 0.3545], ["H", 0.5, 0.8333, 0.3545], ["H", 0.6667, 0.6667, 0.3545], ["H", 0.6667, 0.1667, 0.3545], ["H", 0.8333, 0.5, 0.3545], ["H", 0.0, 0.8333, 0.3545], ["H", 1.0, 0.3333, 0.3545], ["Ga", 0.0089, 0.5131, 0.9971], ["Ga", 0.1554, 0.8262, 0.9957], ["Ga", 0.0145, 0.9936, 0.999], ["Ga", 0.1707, 0.3325, 0.0076], ["Ga", 0.338, 0.6716, 0.0015], ["Ga", 0.3358, 0.1693, 0.999], ["Ga", 0.5018, 0.4936, 0.0038], ["Ga", 0.6707, 0.8345, 0.9967], ["Ga", 0.5122, 0.0031, 0.0004], ["Ga", 0.6619, 0.322, 0.0003], ["Ga", 0.8309, 0.6594, 0.0059], ["Ga", 0.8446, 0.1834, 0.9966], ["N", 0.1744, 0.6726, 0.0154], ["N", 0.336, 0.9983, 0.0111], ["N", 0.1668, 0.1638, 0.0155], ["N", 0.3375, 0.5017, 0.0147], ["N", 0.5088, 0.8348, 0.014], ["N", 0.5023, 0.3298, 0.0166], ["N", 0.6679, 0.6681, 0.014], ["N", 0.8441, 0.0055, 0.0086], ["N", 0.6779, 0.1677, 0.0158], ["N", 0.832, 0.4924, 0.0126], ["N", 0.9947, 0.8237, 0.016], ["N", 0.0102, 0.3455, 0.0147], ["Ga", 0.1671, 0.6678, 0.0574], ["Ga", 0.3334, 0.999, 0.0557], ["Ga", 0.167, 0.1648, 0.0586], ["Ga", 0.3344, 0.5017, 0.0587], ["Ga", 0.5015, 0.8343, 0.0573], ["Ga", 0.5001, 0.3316, 0.0585], ["Ga", 0.6667, 0.6681, 0.0581], ["Ga", 0.835, 0.0016, 0.0554], ["Ga", 0.6681, 0.1667, 0.0578], ["Ga", 0.8332, 0.4971, 0.0574], ["Ga", 0.0012, 0.8331, 0.0586], ["Ga", 0.9993, 0.335, 0.0579], ["N", 0.0, 0.5, 0.0717], ["N", 0.1667, 0.8333, 0.0717], ["N", 0.0, 0.0, 0.0717], ["N", 0.1667, 0.3333, 0.0717], ["N", 0.3333, 0.6667, 0.0717], ["N", 0.3333, 0.1667, 0.0717], ["N", 0.5, 0.5, 0.0717], ["N", 0.6667, 0.8333, 0.0717], ["N", 0.5, 0.0, 0.0717], ["N", 0.6667, 0.3333, 0.0717], ["N", 0.8333, 0.6667, 0.0717], ["N", 0.8333, 0.1667, 0.0717], ["Ga", 0.0, 0.5, 0.115], ["Ga", 0.1667, 0.8333, 0.115], ["Ga", 0.0, 0.0, 0.115], ["Ga", 0.1667, 0.3333, 0.115], ["Ga", 0.3333, 0.6667, 0.115], ["Ga", 0.3333, 0.1667, 0.115], ["Ga", 0.5, 0.5, 0.115], ["Ga", 0.6667, 0.8333, 0.115], ["Ga", 0.5, 0.0, 0.115], ["Ga", 0.6667, 0.3333, 0.115], ["Ga", 0.8333, 0.6667, 0.115], ["Ga", 0.8333, 0.1667, 0.115], ["N", 0.1667, 0.6667, 0.1292], ["N", 0.3333, 1.0, 0.1292], ["N", 0.1667, 0.1667, 0.1292], ["N", 0.3333, 0.5, 0.1292], ["N", 0.5, 0.8333, 0.1292], ["N", 0.5, 0.3333, 0.1292], ["N", 0.6667, 0.6667, 0.1292], ["N", 0.8333, 1.0, 0.1292], ["N", 0.6667, 0.1667, 0.1292], ["N", 0.8333, 0.5, 0.1292], ["N", 0.0, 0.8333, 0.1292], ["N", 1.0, 0.3333, 0.1292], ["Ga", 0.1667, 0.6667, 0.1726], ["Ga", 0.3333, 1.0, 0.1726], ["Ga", 0.1667, 0.1667, 0.1726], ["Ga", 0.3333, 0.5, 0.1726], ["Ga", 0.5, 0.8333, 0.1726], ["Ga", 0.5, 0.3333, 0.1726], ["Ga", 0.6667, 0.6667, 0.1726], ["Ga", 0.8333, 1.0, 0.1726], ["Ga", 0.6667, 0.1667, 0.1726], ["Ga", 0.8333, 0.5, 0.1726], ["Ga", 0.0, 0.8333, 0.1726], ["Ga", 1.0, 0.3333, 0.1726], ["N", 0.0, 0.5, 0.1867], ["N", 0.1667, 0.8333, 0.1867], ["N", 0.0, 0.0, 0.1867], ["N", 0.1667, 0.3333, 0.1867], ["N", 0.3333, 0.6667, 0.1867], ["N", 0.3333, 0.1667, 0.1867], ["N", 0.5, 0.5, 0.1867], ["N", 0.6667, 0.8333, 0.1867], ["N", 0.5, 0.0, 0.1867], ["N", 0.6667, 0.3333, 0.1867], ["N", 0.8333, 0.6667, 0.1867], ["N", 0.8333, 0.1667, 0.1867], ["Ga", 0.0, 0.5, 0.2301], ["Ga", 0.1667, 0.8333, 0.2301], ["Ga", 0.0, 0.0, 0.2301], ["Ga", 0.1667, 0.3333, 0.2301], ["Ga", 0.3333, 0.6667, 0.2301], ["Ga", 0.3333, 0.1667, 0.2301], ["Ga", 0.5, 0.5, 0.2301], ["Ga", 0.6667, 0.8333, 0.2301], ["Ga", 0.5, 0.0, 0.2301], ["Ga", 0.6667, 0.3333, 0.2301], ["Ga", 0.8333, 0.6667, 0.2301], ["Ga", 0.8333, 0.1667, 0.2301], ["N", 0.1667, 0.6667, 0.2442], ["N", 0.3333, 1.0, 0.2442], ["N", 0.1667, 0.1667, 0.2442], ["N", 0.3333, 0.5, 0.2442], ["N", 0.5, 0.8333, 0.2442], ["N", 0.5, 0.3333, 0.2442], ["N", 0.6667, 0.6667, 0.2442], ["N", 0.8333, 1.0, 0.2442], ["N", 0.6667, 0.1667, 0.2442], ["N", 0.8333, 0.5, 0.2442], ["N", 0.0, 0.8333, 0.2442], ["N", 1.0, 0.3333, 0.2442], ["H", 0.3333, 1.0, 0.2668], ["H", 0.1667, 0.1667, 0.2668], ["H", 0.3333, 0.5, 0.2668], ["H", 0.5, 0.8333, 0.2668], ["H", 0.6667, 0.6667, 0.2668], ["H", 0.6667, 0.1667, 0.2668], ["H", 0.8333, 0.5, 0.2668], ["H", 0.0, 0.8333, 0.2668], ["H", 1.0, 0.3333, 0.2668], ["B", 0.9046, 0.493, 0.8901], ["Al", 0.1885, 0.8462, 0.8092], ["O", 0.3354, 0.1597, 0.7806], ["B", 0.046, 0.8643, 0.6748], ["O", 0.3166, 0.5488, 0.7062], ["O", 0.16, 0.3563, 0.6601], ["Al", 0.6696, 0.047, 0.7663], ["Al", 0.9294, 0.3415, 0.77], ["O", 0.0058, 0.798, 0.806], ["O", 0.8954, 0.2879, 0.9622], ["O", 0.8568, 0.1551, 0.7725], ["O", 0.5929, 0.0386, 0.802], ["O", 0.3516, 0.011, 0.6972], ["B", 0.3513, 0.0512, 0.8559], ["Al", 0.0025, 0.0839, 0.9025], ["O", 0.3336, 0.6806, 0.9612], ["Al", 0.2853, 0.8268, 0.6876], ["B", 0.551, 0.142, 0.9493], ["O", 0.4263, 0.5987, 0.9221], ["O", 0.8742, 0.3687, 0.9019], ["O", 0.6487, 0.9401, 0.8598], ["Al", 0.1101, 0.6701, 0.9298], ["Al", 0.4008, 0.9444, 0.9088], ["O", 0.8649, 0.3188, 0.701], ["O", 0.8723, 0.1989, 0.838], ["O", 0.6563, 0.698, 0.7159], ["O", 0.559, 0.6415, 0.7824], ["O", 0.9682, 0.9033, 0.9173], ["O", 0.2012, 0.7571, 0.7246], ["O", 0.9506, 0.0296, 0.8652], ["O", 0.0478, 0.5485, 0.704], ["O", 0.3281, 0.2485, 0.964], ["O", 0.4608, 0.5479, 0.6643], ["O", 0.3482, 0.6664, 0.8692], ["Al", 0.9291, 0.3778, 0.8413], ["O", 0.3041, 0.551, 0.8158], ["Al", 0.3026, 0.4091, 0.6826], ["O", 0.1421, 0.8241, 0.6638], ["O", 0.8036, 0.9574, 0.8175], ["O", 0.0485, 0.6519, 0.9666], ["Al", 0.4616, 0.7053, 0.685], ["O", 0.0329, 0.0529, 0.7975], ["Al", 0.1418, 0.967, 0.9304], ["O", 0.331, 0.726, 0.6615], ["B", 0.4314, 0.3552, 0.9484], ["O", 0.8506, 0.8063, 0.7692], ["O", 0.3397, 0.6724, 0.7574], ["B", 0.6696, 0.9982, 0.6712], ["Al", 0.3668, 0.5557, 0.779], ["O", 0.0932, 0.4399, 0.7557], ["O", 0.5561, 0.2436, 0.7102], ["O", 0.3719, 0.177, 0.8639], ["O", 0.699, 0.8028, 0.8971], ["O", 0.1839, 0.1208, 0.9097], ["Al", 0.6146, 0.5981, 0.8172], ["O", 0.7797, 0.3435, 0.7567], ["O", 0.5114, 0.8713, 0.9097], ["Al", 0.2284, 0.6185, 0.841], ["Al", 0.9923, 0.12, 0.8304], ["Al", 0.8398, 0.743, 0.9017], ["O", 0.6144, 0.7038, 0.8458], ["O", 0.8065, 0.5475, 0.7146], ["Al", 0.465, 0.3388, 0.7852], ["O", 0.6547, 0.7999, 0.9558], ["O", 0.4697, 0.1083, 0.9249], ["Al", 0.9086, 0.2595, 0.9247], ["Al", 0.6769, 0.9139, 0.9247], ["O", 0.3097, 0.893, 0.7803], ["Al", 0.19, 0.4454, 0.8899], ["Al", 0.6737, 0.7404, 0.7532], ["Al", 0.5905, 0.6256, 0.9363], ["O", 0.8686, 0.7507, 0.8622], ["O", 0.7609, 0.565, 0.8131], ["Al", 0.8752, 0.1722, 0.6941], ["O", 0.5714, 0.2611, 0.8022], ["Al", 0.0005, 0.6672, 0.7221], ["O", 0.929, 0.4591, 0.6582], ["Al", 0.195, 0.5672, 0.7295], ["Al", 0.3115, 0.4062, 0.8344], ["Al", 0.7318, 0.4069, 0.7906], ["Al", 0.1908, 0.1929, 0.7817], ["Al", 0.7086, 0.0442, 0.8291], ["O", 0.7726, 0.6485, 0.6587], ["O", 0.1623, 0.2623, 0.8216], ["O", 0.6283, 0.8518, 0.6643], ["O", 0.2983, 0.3844, 0.8737], ["B", 0.9474, 0.4402, 0.6868], ["O", 0.0252, 0.1807, 0.7048], ["O", 0.5213, 0.0269, 0.7471], ["O", 0.3792, 0.2462, 0.6605], ["O", 0.0249, 0.9604, 0.6616], ["B", 0.3294, 0.6208, 0.9351], ["O", 0.5597, 0.0317, 0.6632], ["Al", 0.779, 0.865, 0.855], ["O", 0.4416, 0.8408, 0.7082], ["O", 0.3646, 0.9581, 0.8726], ["B", 0.1305, 0.187, 0.7205], ["O", 0.7043, 0.9105, 0.7594], ["O", 0.7356, 0.6172, 0.9265], ["O", 0.5979, 0.2687, 0.9626], ["O", 0.0649, 0.2814, 0.9075], ["O", 0.838, 0.0724, 0.9212], ["O", 0.8098, 0.1011, 0.6583], ["O", 0.8962, 0.4112, 0.8048], ["O", 0.5123, 0.4867, 0.9634], ["Al", 0.3644, 0.8408, 0.7472], ["B", 0.9433, 0.7617, 0.7776], ["Al", 0.4389, 0.0796, 0.7944], ["O", 0.3131, 0.0065, 0.8264], ["Al", 0.5347, 0.0533, 0.7061], ["O", 0.8773, 0.4948, 0.8594], ["O", 0.6978, 0.0423, 0.7031], ["O", 0.9753, 0.7951, 0.7006], ["O", 0.1246, 0.9617, 0.9696], ["O", 0.5736, 0.0366, 0.9614], ["Al", 0.6864, 0.3863, 0.731], ["Al", 0.9179, 0.6571, 0.8365], ["Al", 0.7771, 0.6721, 0.6957], ["O", 0.9817, 0.6896, 0.7602], ["O", 0.1287, 0.6975, 0.8322], ["O", 0.106, 0.1277, 0.7472], ["O", 0.3258, 0.38, 0.7732], ["O", 0.0983, 0.4575, 0.8578], ["O", 0.2204, 0.8559, 0.9248], ["O", 0.2724, 0.2601, 0.7085], ["Al", 0.8743, 0.9867, 0.7785], ["O", 0.4507, 0.3636, 0.9192], ["O", 0.4713, 0.4279, 0.8209], ["Al", 0.3827, 0.1856, 0.6955], ["Al", 0.5279, 0.7738, 0.8752], ["Al", 0.3353, 0.2586, 0.8921], ["O", 0.9735, 0.6203, 0.904], ["O", 0.1981, 0.5702, 0.9196], ["O", 0.616, 0.4358, 0.762]]}, "structure_after_r2scan": {"lattice_angstrom": [[9.567, 5.524, 0.0], [-9.567, 5.524, 0.0], [0.0, 0.0, 45.155]], "sites_fractional": [["Ga", 0.9901, 0.4935, 0.621], ["Ga", 0.159, 0.8294, 0.6209], ["Ga", 0.0003, 0.994, 0.6225], ["Ga", 0.1618, 0.3339, 0.6204], ["Ga", 0.3256, 0.6695, 0.6217], ["Ga", 0.3355, 0.173, 0.6217], ["Ga", 0.4946, 0.5089, 0.6245], ["Ga", 0.6599, 0.8326, 0.6227], ["Ga", 0.4997, 0.0013, 0.6234], ["Ga", 0.6644, 0.3372, 0.6159], ["Ga", 0.8207, 0.6633, 0.6211], ["Ga", 0.832, 0.162, 0.6206], ["N", 0.1569, 0.6626, 0.6075], ["N", 0.3312, 0.9991, 0.6092], ["N", 0.164, 0.1639, 0.6078], ["N", 0.3288, 0.5042, 0.607], ["N", 0.4961, 0.8361, 0.6073], ["N", 0.5005, 0.3441, 0.6068], ["N", 0.6568, 0.669, 0.6069], ["N", 0.8326, 0.9937, 0.6075], ["N", 0.6648, 0.168, 0.6077], ["N", 0.8295, 0.5025, 0.6057], ["N", 0.9934, 0.8267, 0.6068], ["N", 0.9927, 0.3291, 0.6063], ["Ga", 0.1657, 0.6659, 0.5641], ["Ga", 0.3336, 0.9999, 0.5648], ["Ga", 0.1657, 0.1659, 0.5645], ["Ga", 0.3335, 0.501, 0.5643], ["Ga", 0.4999, 0.8335, 0.5644], ["Ga", 0.4992, 0.3359, 0.5636], ["Ga", 0.6643, 0.6668, 0.5643], ["Ga", 0.8333, 0.9978, 0.5643], ["Ga", 0.6664, 0.1658, 0.5637], ["Ga", 0.834, 0.5017, 0.563], ["Ga", 0.9988, 0.8325, 0.5639], ["Ga", 0.9994, 0.3327, 0.5636], ["N", 0.0, 0.5, 0.5497], ["N", 0.1667, 0.8333, 0.5497], ["N", 0.0, 0.0, 0.5497], ["N", 0.1667, 0.3333, 0.5497], ["N", 0.3333, 0.6667, 0.5497], ["N", 0.3333, 0.1667, 0.5497], ["N", 0.5, 0.5, 0.5497], ["N", 0.6667, 0.8333, 0.5497], ["N", 0.5, 0.0, 0.5497], ["N", 0.6667, 0.3333, 0.5497], ["N", 0.8333, 0.6667, 0.5497], ["N", 0.8333, 0.1667, 0.5497], ["Ga", 0.0, 0.5, 0.5063], ["Ga", 0.1667, 0.8333, 0.5063], ["Ga", 0.0, 0.0, 0.5063], ["Ga", 0.1667, 0.3333, 0.5063], ["Ga", 0.3333, 0.6667, 0.5063], ["Ga", 0.3333, 0.1667, 0.5063], ["Ga", 0.5, 0.5, 0.5063], ["Ga", 0.6667, 0.8333, 0.5063], ["Ga", 0.5, 0.0, 0.5063], ["Ga", 0.6667, 0.3333, 0.5063], ["Ga", 0.8333, 0.6667, 0.5063], ["Ga", 0.8333, 0.1667, 0.5063], ["N", 0.1667, 0.6667, 0.4922], ["N", 0.3333, 1.0, 0.4922], ["N", 0.1667, 0.1667, 0.4922], ["N", 0.3333, 0.5, 0.4922], ["N", 0.5, 0.8333, 0.4922], ["N", 0.5, 0.3333, 0.4922], ["N", 0.6667, 0.6667, 0.4922], ["N", 0.8333, 1.0, 0.4922], ["N", 0.6667, 0.1667, 0.4922], ["N", 0.8333, 0.5, 0.4922], ["N", 0.0, 0.8333, 0.4922], ["N", 1.0, 0.3333, 0.4922], ["Ga", 0.1667, 0.6667, 0.4488], ["Ga", 0.3333, 1.0, 0.4488], ["Ga", 0.1667, 0.1667, 0.4488], ["Ga", 0.3333, 0.5, 0.4488], ["Ga", 0.5, 0.8333, 0.4488], ["Ga", 0.5, 0.3333, 0.4488], ["Ga", 0.6667, 0.6667, 0.4488], ["Ga", 0.8333, 1.0, 0.4488], ["Ga", 0.6667, 0.1667, 0.4488], ["Ga", 0.8333, 0.5, 0.4488], ["Ga", 0.0, 0.8333, 0.4488], ["Ga", 1.0, 0.3333, 0.4488], ["N", 0.0, 0.5, 0.4346], ["N", 0.1667, 0.8333, 0.4346], ["N", 0.0, 0.0, 0.4346], ["N", 0.1667, 0.3333, 0.4346], ["N", 0.3333, 0.6667, 0.4346], ["N", 0.3333, 0.1667, 0.4346], ["N", 0.5, 0.5, 0.4346], ["N", 0.6667, 0.8333, 0.4346], ["N", 0.5, 0.0, 0.4346], ["N", 0.6667, 0.3333, 0.4346], ["N", 0.8333, 0.6667, 0.4346], ["N", 0.8333, 0.1667, 0.4346], ["Ga", 0.0, 0.5, 0.3913], ["Ga", 0.1667, 0.8333, 0.3913], ["Ga", 0.0, 0.0, 0.3913], ["Ga", 0.1667, 0.3333, 0.3913], ["Ga", 0.3333, 0.6667, 0.3913], ["Ga", 0.3333, 0.1667, 0.3913], ["Ga", 0.5, 0.5, 0.3913], ["Ga", 0.6667, 0.8333, 0.3913], ["Ga", 0.5, 0.0, 0.3913], ["Ga", 0.6667, 0.3333, 0.3913], ["Ga", 0.8333, 0.6667, 0.3913], ["Ga", 0.8333, 0.1667, 0.3913], ["N", 0.1667, 0.6667, 0.3771], ["N", 0.3333, 1.0, 0.3771], ["N", 0.1667, 0.1667, 0.3771], ["N", 0.3333, 0.5, 0.3771], ["N", 0.5, 0.8333, 0.3771], ["N", 0.5, 0.3333, 0.3771], ["N", 0.6667, 0.6667, 0.3771], ["N", 0.8333, 1.0, 0.3771], ["N", 0.6667, 0.1667, 0.3771], ["N", 0.8333, 0.5, 0.3771], ["N", 0.0, 0.8333, 0.3771], ["N", 1.0, 0.3333, 0.3771], ["H", 0.3333, 1.0, 0.3545], ["H", 0.1667, 0.1667, 0.3545], ["H", 0.3333, 0.5, 0.3545], ["H", 0.5, 0.8333, 0.3545], ["H", 0.6667, 0.6667, 0.3545], ["H", 0.6667, 0.1667, 0.3545], ["H", 0.8333, 0.5, 0.3545], ["H", 0.0, 0.8333, 0.3545], ["H", 1.0, 0.3333, 0.3545], ["Ga", 0.0067, 0.508, 0.9975], ["Ga", 0.1651, 0.8396, 0.9989], ["Ga", 0.016, 0.9943, 0.9999], ["Ga", 0.1856, 0.3307, 0.0013], ["Ga", 0.3349, 0.6694, 0.0004], ["Ga", 0.3399, 0.175, 0.9975], ["Ga", 0.5049, 0.5022, 0.0032], ["Ga", 0.6709, 0.8329, 0.9969], ["Ga", 0.5113, 0.0013, 0.001], ["Ga", 0.6522, 0.3164, 0.0008], ["Ga", 0.834, 0.6565, 0.0046], ["Ga", 0.8465, 0.1805, 0.9972], ["N", 0.1726, 0.6757, 0.0145], ["N", 0.3402, 0.0035, 0.0125], ["N", 0.168, 0.1602, 0.0161], ["N", 0.339, 0.5054, 0.0148], ["N", 0.5068, 0.8322, 0.0136], ["N", 0.5004, 0.3364, 0.0167], ["N", 0.6738, 0.6706, 0.0139], ["N", 0.8437, 0.0033, 0.0092], ["N", 0.6775, 0.1666, 0.0154], ["N", 0.8271, 0.4864, 0.013], ["N", 0.9952, 0.8229, 0.0159], ["N", 0.0187, 0.3442, 0.0125], ["Ga", 0.1675, 0.6684, 0.0571], ["Ga", 0.3342, 0.001, 0.0563], ["Ga", 0.1672, 0.166, 0.0583], ["Ga", 0.3332, 0.5008, 0.0579], ["Ga", 0.5007, 0.8332, 0.057], ["Ga", 0.4994, 0.3327, 0.0585], ["Ga", 0.6672, 0.668, 0.0578], ["Ga", 0.8349, 0.0012, 0.0555], ["Ga", 0.6684, 0.1668, 0.0577], ["Ga", 0.8323, 0.4964, 0.0574], ["Ga", 0.0004, 0.8329, 0.0587], ["Ga", 0.0028, 0.3352, 0.0563], ["N", 0.0, 0.5, 0.0717], ["N", 0.1667, 0.8333, 0.0717], ["N", 0.0, 0.0, 0.0717], ["N", 0.1667, 0.3333, 0.0717], ["N", 0.3333, 0.6667, 0.0717], ["N", 0.3333, 0.1667, 0.0717], ["N", 0.5, 0.5, 0.0717], ["N", 0.6667, 0.8333, 0.0717], ["N", 0.5, 0.0, 0.0717], ["N", 0.6667, 0.3333, 0.0717], ["N", 0.8333, 0.6667, 0.0717], ["N", 0.8333, 0.1667, 0.0717], ["Ga", 0.0, 0.5, 0.115], ["Ga", 0.1667, 0.8333, 0.115], ["Ga", 0.0, 0.0, 0.115], ["Ga", 0.1667, 0.3333, 0.115], ["Ga", 0.3333, 0.6667, 0.115], ["Ga", 0.3333, 0.1667, 0.115], ["Ga", 0.5, 0.5, 0.115], ["Ga", 0.6667, 0.8333, 0.115], ["Ga", 0.5, 0.0, 0.115], ["Ga", 0.6667, 0.3333, 0.115], ["Ga", 0.8333, 0.6667, 0.115], ["Ga", 0.8333, 0.1667, 0.115], ["N", 0.1667, 0.6667, 0.1292], ["N", 0.3333, 1.0, 0.1292], ["N", 0.1667, 0.1667, 0.1292], ["N", 0.3333, 0.5, 0.1292], ["N", 0.5, 0.8333, 0.1292], ["N", 0.5, 0.3333, 0.1292], ["N", 0.6667, 0.6667, 0.1292], ["N", 0.8333, 1.0, 0.1292], ["N", 0.6667, 0.1667, 0.1292], ["N", 0.8333, 0.5, 0.1292], ["N", 0.0, 0.8333, 0.1292], ["N", 1.0, 0.3333, 0.1292], ["Ga", 0.1667, 0.6667, 0.1726], ["Ga", 0.3333, 1.0, 0.1726], ["Ga", 0.1667, 0.1667, 0.1726], ["Ga", 0.3333, 0.5, 0.1726], ["Ga", 0.5, 0.8333, 0.1726], ["Ga", 0.5, 0.3333, 0.1726], ["Ga", 0.6667, 0.6667, 0.1726], ["Ga", 0.8333, 1.0, 0.1726], ["Ga", 0.6667, 0.1667, 0.1726], ["Ga", 0.8333, 0.5, 0.1726], ["Ga", 0.0, 0.8333, 0.1726], ["Ga", 1.0, 0.3333, 0.1726], ["N", 0.0, 0.5, 0.1867], ["N", 0.1667, 0.8333, 0.1867], ["N", 0.0, 0.0, 0.1867], ["N", 0.1667, 0.3333, 0.1867], ["N", 0.3333, 0.6667, 0.1867], ["N", 0.3333, 0.1667, 0.1867], ["N", 0.5, 0.5, 0.1867], ["N", 0.6667, 0.8333, 0.1867], ["N", 0.5, 0.0, 0.1867], ["N", 0.6667, 0.3333, 0.1867], ["N", 0.8333, 0.6667, 0.1867], ["N", 0.8333, 0.1667, 0.1867], ["Ga", 0.0, 0.5, 0.2301], ["Ga", 0.1667, 0.8333, 0.2301], ["Ga", 0.0, 0.0, 0.2301], ["Ga", 0.1667, 0.3333, 0.2301], ["Ga", 0.3333, 0.6667, 0.2301], ["Ga", 0.3333, 0.1667, 0.2301], ["Ga", 0.5, 0.5, 0.2301], ["Ga", 0.6667, 0.8333, 0.2301], ["Ga", 0.5, 0.0, 0.2301], ["Ga", 0.6667, 0.3333, 0.2301], ["Ga", 0.8333, 0.6667, 0.2301], ["Ga", 0.8333, 0.1667, 0.2301], ["N", 0.1667, 0.6667, 0.2442], ["N", 0.3333, 1.0, 0.2442], ["N", 0.1667, 0.1667, 0.2442], ["N", 0.3333, 0.5, 0.2442], ["N", 0.5, 0.8333, 0.2442], ["N", 0.5, 0.3333, 0.2442], ["N", 0.6667, 0.6667, 0.2442], ["N", 0.8333, 1.0, 0.2442], ["N", 0.6667, 0.1667, 0.2442], ["N", 0.8333, 0.5, 0.2442], ["N", 0.0, 0.8333, 0.2442], ["N", 1.0, 0.3333, 0.2442], ["H", 0.3333, 1.0, 0.2668], ["H", 0.1667, 0.1667, 0.2668], ["H", 0.3333, 0.5, 0.2668], ["H", 0.5, 0.8333, 0.2668], ["H", 0.6667, 0.6667, 0.2668], ["H", 0.6667, 0.1667, 0.2668], ["H", 0.8333, 0.5, 0.2668], ["H", 0.0, 0.8333, 0.2668], ["H", 1.0, 0.3333, 0.2668], ["B", 0.8893, 0.4682, 0.8893], ["Al", 0.1775, 0.8316, 0.8106], ["O", 0.3295, 0.1358, 0.778], ["B", 0.0368, 0.8523, 0.6748], ["O", 0.3049, 0.539, 0.7059], ["O", 0.1513, 0.3434, 0.6594], ["Al", 0.6517, 0.025, 0.7665], ["Al", 0.9146, 0.3222, 0.7695], ["O", 0.9968, 0.7896, 0.8059], ["O", 0.8711, 0.2578, 0.9608], ["O", 0.8365, 0.1351, 0.7705], ["O", 0.5806, 0.0167, 0.8028], ["O", 0.3413, 0.9954, 0.6977], ["B", 0.3336, 0.0426, 0.8563], ["Al", 0.9857, 0.0542, 0.9027], ["O", 0.3049, 0.6594, 0.9602], ["Al", 0.2737, 0.8129, 0.6881], ["B", 0.5022, 0.1119, 0.9512], ["O", 0.4177, 0.5923, 0.9221], ["O", 0.8622, 0.3475, 0.9018], ["O", 0.6403, 0.9188, 0.8603], ["Al", 0.0944, 0.6399, 0.9308], ["Al", 0.3716, 0.9206, 0.9087], ["O", 0.8536, 0.3047, 0.7013], ["O", 0.857, 0.1772, 0.8383], ["O", 0.6479, 0.6821, 0.7165], ["O", 0.5405, 0.6158, 0.7825], ["O", 0.9618, 0.8755, 0.9177], ["O", 0.1894, 0.7403, 0.7251], ["O", 0.9291, 0.9971, 0.866], ["O", 0.0361, 0.535, 0.7033], ["O", 0.2938, 0.2898, 0.9689], ["O", 0.4512, 0.539, 0.6639], ["O", 0.3398, 0.6723, 0.8665], ["Al", 0.9163, 0.3556, 0.8409], ["O", 0.2804, 0.517, 0.8162], ["Al", 0.2927, 0.4046, 0.6823], ["O", 0.1343, 0.8146, 0.6636], ["O", 0.7998, 0.9408, 0.8176], ["O", 0.0146, 0.6098, 0.9648], ["Al", 0.4521, 0.6961, 0.6848], ["O", 0.027, 0.0711, 0.7922], ["Al", 0.1375, 0.9504, 0.9307], ["O", 0.3233, 0.7175, 0.6614], ["B", 0.408, 0.3719, 0.9501], ["O", 0.8387, 0.7936, 0.7697], ["O", 0.3247, 0.6497, 0.758], ["B", 0.6614, 0.9875, 0.6718], ["Al", 0.3465, 0.5273, 0.7795], ["O", 0.0777, 0.4197, 0.7548], ["O", 0.5478, 0.2267, 0.7105], ["O", 0.3665, 0.1729, 0.8644], ["O", 0.6592, 0.7725, 0.8997], ["O", 0.1694, 0.1008, 0.9098], ["Al", 0.5999, 0.5755, 0.8172], ["O", 0.769, 0.3315, 0.7568], ["O", 0.494, 0.866, 0.9095], ["Al", 0.2128, 0.5977, 0.8406], ["Al", 0.9767, 0.0965, 0.8315], ["Al", 0.863, 0.704, 0.9028], ["O", 0.6056, 0.682, 0.8457], ["O", 0.7942, 0.5307, 0.7144], ["Al", 0.4509, 0.3147, 0.7857], ["O", 0.6463, 0.7968, 0.9564], ["O", 0.4172, 0.0773, 0.9275], ["Al", 0.8911, 0.2322, 0.924], ["Al", 0.6553, 0.9011, 0.9251], ["O", 0.2986, 0.8699, 0.7821], ["Al", 0.1649, 0.4123, 0.8901], ["Al", 0.6587, 0.7193, 0.7539], ["Al", 0.5953, 0.6351, 0.9325], ["O", 0.8598, 0.7254, 0.8633], ["O", 0.7503, 0.5471, 0.8126], ["Al", 0.8658, 0.1588, 0.6953], ["O", 0.5597, 0.2416, 0.8026], ["Al", 0.9881, 0.6517, 0.7223], ["O", 0.9154, 0.4393, 0.6577], ["Al", 0.1806, 0.55, 0.7296], ["Al", 0.2962, 0.3789, 0.8368], ["Al", 0.7192, 0.3882, 0.7908], ["Al", 0.1849, 0.1589, 0.7721], ["Al", 0.6974, 0.021, 0.8297], ["O", 0.7597, 0.631, 0.6585], ["O", 0.1427, 0.2296, 0.8349], ["O", 0.6207, 0.8416, 0.6645], ["O", 0.3002, 0.3848, 0.8768], ["B", 0.9347, 0.4247, 0.6866], ["O", 0.0189, 0.1745, 0.7064], ["O", 0.5047, 0.008, 0.7481], ["O", 0.3927, 0.2252, 0.6588], ["O", 0.015, 0.9493, 0.6621], ["B", 0.3137, 0.6019, 0.9344], ["O", 0.5523, 0.021, 0.6638], ["Al", 0.7637, 0.8352, 0.8576], ["O", 0.4308, 0.8263, 0.7089], ["O", 0.3284, 0.942, 0.8737], ["B", 0.1272, 0.1628, 0.7159], ["O", 0.6833, 0.8866, 0.7607], ["O", 0.7284, 0.6004, 0.9257], ["O", 0.5245, 0.2249, 0.9686], ["O", 0.0466, 0.2521, 0.9074], ["O", 0.822, 0.0472, 0.92], ["O", 0.8029, 0.0915, 0.6592], ["O", 0.8844, 0.3906, 0.8046], ["O", 0.511, 0.499, 0.9624], ["Al", 0.3502, 0.8199, 0.7483], ["B", 0.9325, 0.7494, 0.7777], ["Al", 0.4301, 0.0588, 0.7946], ["O", 0.3009, 0.9979, 0.8264], ["Al", 0.5228, 0.0366, 0.7067], ["O", 0.8613, 0.4705, 0.859], ["O", 0.688, 0.028, 0.7039], ["O", 0.9636, 0.7777, 0.7], ["O", 0.1357, 0.9659, 0.9699], ["O", 0.5495, 0.0231, 0.9606], ["Al", 0.6739, 0.371, 0.7313], ["Al", 0.9075, 0.6369, 0.836], ["Al", 0.7666, 0.6563, 0.6955], ["O", 0.9671, 0.6746, 0.7602], ["O", 0.1084, 0.6754, 0.8318], ["O", 0.1184, 0.0786, 0.738], ["O", 0.3037, 0.3486, 0.7722], ["O", 0.0836, 0.4402, 0.8585], ["O", 0.1976, 0.8243, 0.9254], ["O", 0.2674, 0.2503, 0.704], ["Al", 0.855, 0.9701, 0.779], ["O", 0.4252, 0.3418, 0.9227], ["O", 0.4539, 0.4054, 0.8203], ["Al", 0.3783, 0.171, 0.6944], ["Al", 0.512, 0.7603, 0.8764], ["Al", 0.3211, 0.2447, 0.8935], ["O", 0.958, 0.599, 0.9034], ["O", 0.1819, 0.5435, 0.9182], ["O", 0.5996, 0.415, 0.7623]]}, "definitions": "The barrier for holes is the channel's valence edge less the insulator's, and that for electrons is the insulator's conduction edge less the channel's. By our own rule, the glass's valence edge passes over one filled level for every 20 anions, which in oxides usually puts it 0.2 to 0.7 eV under the highest, and with nitrogen can put it further. Its conduction edge passes over up to as many empty levels that are spread over fewer than ten atoms.", "run_times": ["r²SCAN and HSE06 on the channel's crystal (4 atoms): 11 s on 16 vCPUs (Intel Xeon).", "melt, quench and vibrations of the glass with PET-MAD, 6 runs (125 atoms): 2,218 to 2,417 s each on 4 vCPUs (AMD EPYC).", "r²SCAN relaxation of the glass in the DFT code, 6 runs (125 atoms): 104 to 280 s each on 16 vCPUs (AMD EPYC).", "levels of the glass in the DFT code, once with HSE06 and twice with dielectric-dependent PBE0, 6 runs (125 atoms): 142 to 406 s each on 16 vCPUs (AMD EPYC, Intel Xeon).", "melt and quench of the insulator on the channel with PET-MAD, 10 runs (302 atoms): 842 to 2,410 s each on 16 vCPUs (AMD EPYC, Intel Xeon).", "r²SCAN relaxation of the stack in the DFT code, 10 runs (392 atoms): 344 to 1,268 s each on 16 vCPUs (AMD EPYC, Intel Xeon)."]}